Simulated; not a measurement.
{"material": "amorphous Si₇₀B₂₃Ca₇ oxynitride with 19% N", "nominal_atomic_percent": {"B": 8.65, "Ca": 2.63, "N": 11.85, "O": 50.52, "Si": 26.34}, "how_its_cells_were_made": "The learned potential PET-MAD-S 1.6 cooled 6 melts of about 101 atoms (starting temperature 4000 to 4500 K) at 110 to 120 K/ps, with its pressure corrected to DFT's, to 45% of their starting temperature, and then to 300 K in a few ps. VASP, in r²SCAN+rVV10 without spin, then relaxed each glass's atoms and volume at 0 K. Springs kept the hot anions from pairing. So fast a quench leaves more disorder than a real glass has, and the composition may really crystallise or unmix.", "cell": "Number 3 of 6. One cell's values scatter about the glass's.", "atoms_in_the_cell": {"B": 8, "Ca": 3, "N": 12, "O": 51, "Si": 27}, "structure": {"method": "A learned potential's quench, last relaxed in r²SCAN+rVV10 by our DFT code.", "cubic_cell_side_angstrom": 11.379, "positions_angstrom": {"B": [[4.91, 3.53, 6.76], [10.78, 7.85, 1.5], [11.07, 8.79, 8.41], [7.03, 10.69, 8.74], [10.78, 1.78, 5.63], [10.81, 2.78, 3.19], [11.2, 2.57, 1.29], [2.84, 1.12, 4.6]], "Ca": [[8.11, 6.9, 2.05], [9.48, 5.6, 10.31], [9.1, 9.21, 10.86]], "N": [[8.94, 8.0, 6.43], [10.16, 3.23, 9.21], [10.68, 9.91, 7.65], [10.64, 3.06, 6.31], [11.1, 7.45, 7.94], [10.87, 1.56, 4.18], [9.86, 2.56, 1.93], [10.84, 0.64, 6.5], [10.73, 10.1, 4.53], [0.57, 8.57, 1.01], [7.52, 0.41, 1.31], [9.08, 1.26, 11.01]], "O": [[0.67, 2.8, 2.31], [7.79, 10.52, 3.6], [7.22, 9.45, 8.17], [6.62, 0.4, 8.05], [10.0, 11.29, 2.1], [6.11, 0.14, 5.43], [0.07, 9.04, 9.76], [10.62, 4.07, 3.82], [7.96, 9.05, 1.35], [2.42, 2.1, 5.42], [2.8, 11.2, 5.09], [5.92, 5.79, 9.07], [10.41, 7.88, 2.85], [8.51, 10.74, 6.06], [7.61, 6.67, 4.21], [7.4, 6.0, 11.34], [2.97, 9.02, 6.66], [4.39, 8.39, 8.83], [3.13, 9.32, 1.75], [1.3, 4.51, 5.6], [4.1, 0.25, 1.2], [9.96, 7.21, 0.62], [2.56, 8.38, 10.62], [0.34, 4.98, 8.16], [8.63, 7.54, 9.27], [0.7, 6.58, 10.26], [3.61, 3.93, 6.82], [4.46, 6.74, 6.86], [0.14, 2.25, 0.0], [0.06, 7.63, 5.33], [5.68, 9.86, 2.27], [6.94, 6.97, 7.05], [5.88, 4.51, 6.81], [3.32, 1.46, 3.36], [1.38, 2.79, 7.74], [1.74, 11.11, 7.68], [5.3, 2.24, 6.69], [5.36, 4.39, 11.23], [10.17, 5.59, 5.98], [6.21, 1.93, 10.8], [4.84, 6.97, 11.06], [2.32, 6.86, 8.19], [1.04, 10.93, 2.57], [7.32, 10.85, 10.08], [1.44, 8.59, 3.51], [11.22, 0.69, 9.35], [4.25, 11.25, 7.27], [5.47, 2.46, 1.96], [3.6, 2.56, 0.55], [6.67, 8.94, 5.35], [4.82, 9.57, 11.16]], "Si": [[11.21, 3.41, 7.94], [4.16, 8.29, 10.43], [2.15, 3.34, 6.4], [4.45, 10.1, 1.27], [5.23, 2.89, 0.36], [11.32, 8.56, 4.07], [11.04, 4.37, 5.32], [3.99, 1.69, 1.92], [3.49, 7.81, 7.6], [11.03, 0.03, 3.39], [0.85, 6.39, 8.62], [10.39, 7.11, 6.42], [5.95, 5.8, 10.72], [0.17, 0.05, 7.91], [8.03, 8.07, 7.91], [10.12, 10.53, 6.09], [5.7, 5.94, 7.5], [2.89, 10.66, 6.64], [7.42, 0.85, 11.04], [1.0, 8.13, 10.8], [10.45, 1.91, 10.18], [9.14, 1.12, 1.4], [7.26, 10.44, 5.1], [1.59, 9.45, 2.17], [5.57, 0.68, 6.85], [7.55, 7.58, 5.46], [7.26, 10.29, 2.09]]}}, "density": {"method": "The volume that VASP's r²SCAN+rVV10 gave after the learned potential's quench.", "known_error": "It was 4% from the measured density (root mean square) in 45 oxide glasses and dense films.", "caution": "Some of these results are doubtful; see the notes after them.", "g_per_cm3": 2.2, "notes_on_the_results": {"caution": ["In this cell, 8.8% of the volume lies over 2.2 Å from any atom, where another cell of this glass has 2%. Such holes can put the density, the conductivity and the dielectric constants far under a dense film's."]}}, "thermal_conductivity": {"method": "Calculated by the harmonic theory of Allen and Feldman, in r²SCAN+rVV10 without spin, by our plane-wave PAW DFT code. That relaxed the cell's atoms again at its volume, to 0.003 eV/Å, and found its force constants by perturbation theory, at 500 eV and Γ. They were interpolated to 4×4×4 wavevectors, with the long-ranged forces of the Born charges. A mode's diffusivity sums its couplings to the others by the heat flux, and we gave that sum's delta function a Gaussian's standard deviation of 1.6 meV, which is four spacings of the lower half of the modes. The modes have Bose–Einstein statistics, and the structure is frozen at every temperature. Anharmonicity, the long free paths of sound waves, any electrons' heat and a film's interfaces are left out.", "known_error": "It usually reads low, and it failed its check on films. For about 55 bulk oxide glasses at room temperature, it gave a median 0.8 of the measured value, and 0.65 to 1.1 for eight in ten. About a quarter of those were measured as diffusivities, which we multiplied by our own heat capacities. For 19 oxide and nitride films the median was 0.8 too, but that range was 0.5 to 1.6, and it predicted the changes between one laboratory's films no better than assuming none. In–Zn and In–Ga–Zn oxides read 0.45 to 0.75, and no oxide of Hf or Zr could be checked. Other temperatures are nearly unchecked, and the cold values can be much lower still, as Si₃N₄'s was at 100 K.", "at_300_k_w_per_m_k": 0.825, "along_x_y_and_z_at_300_k_w_per_m_k": [0.725, 0.851, 0.899], "by_temperature_w_per_m_k": {"100 K": 0.408, "150 K": 0.566, "200 K": 0.679, "250 K": 0.762, "300 K": 0.825, "400 K": 0.912, "500 K": 0.968, "600 K": 1.0}}, "dielectric_response": {"method": "Perturbation theory in r²SCAN+rVV10 by our DFT code, on a shifted 2×2×2 mesh, with the ions' part from the harmonic modes at Γ. One soft mode can dominate that part in a cell.", "known_error": "These weren't themselves checked against measurements. In 356 oxide cells both constants were a median 2% above those of a method in VASP, whose static constant erred by about 25% against measured oxides. That one was 1.6 to 1.8 times too high for five of nine films with much La or Zr, and only 0.4 to 0.6 of the four highest measured constants, those of Nb₂O₅, SrTa₂O₆, LaLuO₃ and a bismuth borate.", "electronic_dielectric_constant": 2.37, "static_dielectric_constant": 4.86, "mean_born_charges_e": {"B": 2.11, "Ca": 2.35, "N": -1.97, "O": -1.67, "Si": 3.14}}, "run_times": ["r²SCAN+rVV10 relaxation, perturbation theory with a field and Allen–Feldman sums in our DFT code (101 atoms): 441 s on 16 vCPUs (AMD EPYC)."]}